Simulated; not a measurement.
{"formula": "BaFe3(CO3)4", "space_group": "R3", "property": "Bader charges", "method": {"name": "r²SCAN+U (U = 2.5 eV on Fe), with Bader's analysis of the density", "program": "our DFT code", "known_error": "In our tests on over 100 crystals, our DFT code's and VASP's mean charges of an element differed by 0.01 e in the median, and by about 0.3 e at most, in perchlorates, where our DFT code's match a calculation with all the electrons."}, "notes": ["A Bader charge is not an oxidation state: in a salt it's usually smaller, and in an alloy it also counts how the atoms share the space.", "Our own script averages the atoms' charges, and gives any maximum of the density on a bond between two like atoms of a non-metal or metalloid to those atoms.", "The remaining notes are on the crystal's structure and ground state.", "In our tests on oxides, the gap in r²SCAN with a U missed measured ones by 0.5 eV on average, and was about as often too wide as too narrow.", "r²SCAN+U can choose the wrong magnetic order, or give one to a crystal that really has none.", "With a U, an order of the d orbitals can distort a crystal far more than it really does."], "caution": "The crystal's structure or ground state is in some doubt; see the notes after the results.", "values": {"mean_charges_e": {"Ba": 1.66, "Fe": 1.57, "C": 2.36, "O": -1.32}, "mean_basin_volumes_Å3": {"Ba": 21.9, "Fe": 10.0, "C": 3.1, "O": 13.5}}, "structure": {"cell": {"a": 9.743, "c": 8.266}, "sites": [["Ba", "3a", 0, 0, 0], ["Fe", "9b", 0.0087, 0.55, 0.0281], ["C", "3a", 0, 0, 0.5325], ["C", "9b", 0.1227, 0.3401, 0.8643], ["O", "9b", 0.0033, 0.1936, 0.2234], ["O", "9b", 0.0121, 0.5918, 0.5425], ["O", "9b", 0.1135, 0.4362, 0.4961], ["O", "9b", 0.1335, 0.1318, 0.5331]], "relaxed_in": "r²SCAN+U (U = 2.5 eV on Fe)", "starting_structure": "a calculated one from the Alexandria database"}, "ground_state": {"method": "r²SCAN+U", "program": "our DFT code", "energy_above_hull_meV_per_atom": 46, "magnetic_order": "antiferromagnetic"}, "notes_on_the_results": {"notes": ["The remaining notes are on the crystal's structure and ground state.", "The crystal's relaxation began in space group R32 with 20 atoms in the primitive cell, and didn't keep that symmetry."]}, "run_times": {"this_property": ["Our DFT code, r²SCAN+U single point with Bader charges (40 atoms, 88 k-points, spin-polarised): 2.4 min on 16 vCPUs (AMD EPYC)."]}}